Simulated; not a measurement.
{"formula": "Rb2LiVF6", "space_group": "Fm-3m", "property": "effective masses", "method": {"name": "r²SCAN+U without spin–orbit coupling or phonons, as the bare bands' conductivity masses, averaged over each edge's carriers at 300 K", "program": "The DFT code and BoltzTraP2 26.3.1"}, "notes": ["The distance to the next band is the least at one k-point, among the states within 0.1 eV of the edge.", "The masses are averaged over magnetic domains.", "A density-of-states mass is that of one band with both spins which would hold as many carriers.", "The moments are held in their order, which a real crystal may have lost at 300 K. Another order, even of nearly the same energy, can halve or double a heavy mass.", "These masses can depend strongly on the U, and with the same U two codes differed by a quarter in one of our tests. Real carriers in such a crystal may hop as small polarons, which are left out.", "The remaining notes are on the crystal's structure and ground state.", "In our tests on five chlorides and bromides, the gap in r²SCAN with a U was up to 1.5 eV too narrow. We have tested no fluoride, whose gap may be several eV too narrow.", "r²SCAN+U can choose the wrong magnetic order, or give one to a crystal that really has none."], "caution": "Some of these results are doubtful; see the notes after them.", "values": {"electron_mass_mₑ": 38, "electron_density_of_states_mass_mₑ": 11, "effective_density_of_conduction_states_at_300_K_per_cm3": 9e+20, "conduction_bottom_at": "Γ", "distance_to_the_next_conduction_band_of_its_spin_eV": 2.08, "distance_to_the_conduction_bottom_of_the_other_spin_eV": 1.24, "hole_mass_mₑ": 22, "hole_density_of_states_mass_mₑ": 14, "effective_density_of_valence_states_at_300_K_per_cm3": 1.4e+21, "valence_top_at": "X", "distance_to_the_next_valence_band_of_its_spin_eV": 0.0, "distance_to_the_valence_top_of_the_other_spin_eV": "over 3"}, "structure": {"cell": {"a": 8.202}, "sites": [["Rb", "8c", 0.25, 0.25, 0.25], ["Li", "4a", 0, 0, 0], ["V", "4b", 0.5, 0.5, 0.5], ["F", "24e", 0.2612, 0, 0]], "relaxed_in": "r²SCAN+U (U = 1 eV on V)", "starting_structure": "a calculated one from the Materials Project"}, "ground_state": {"method": "r²SCAN+U", "program": "dft", "energy_above_hull_meV_per_atom": 0, "magnetic_order": "ferromagnetic", "kind_of_order_is_decided_in_this_method": false}, "notes_on_the_results": {"notes": ["Holes, whose edge lies at X: 21.7 mₑ in all directions. Their density-of-states mass, that of one band with both spins which would hold as many carriers as all their valleys do, is 14.4 mₑ. At the edge's own wavevector, the next band of its spin lies 0.13 eV lower. Among the states within 0.1 eV of the edge, that vertical distance falls to zero. The other spin's edge lies about 3.24 eV lower.", "The gap of these bands, 1.77 eV, is well under HSE06's, 3.58, but HSE06 can overstate the gaps of such compounds, so either may be the nearer.", "The remaining notes are on the crystal's structure and ground state.", "The magnetic order is undecided, since the lowest states are too close to rank with confidence.", "The gap depends on the order: in r²SCAN+U and on the same k-points, another state, with opposed spins and no net moment, has a gap that is 0.08 eV wider."], "on_the_method": {"known_error": "We have no test on magnets or on bands as narrow as its electrons' and holes', whose masses depend strongly on the functional and the U, and whose real carriers often hop as small polarons."}}, "run_times": {"this_property": ["r²SCAN+U single point with band energies, 4 runs (10 atoms, 400 k-points, spin-polarised): from 13 s (bands at 44 k-points) to 41 s (bands at 320 k-points) on 16 vCPUs (Intel Xeon), summing to 90 s.", "BoltzTraP2, band interpolation and Boltzmann transport (10 atoms, 3 bands, 74 irreducible k-points): 4 s on 4 vCPUs (Intel Xeon).", "Together these used 24 vCPU-minutes."]}}